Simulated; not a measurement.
{"formula": "MgFe2O4", "space_group": "Cmcm", "property": "infrared spectrum", "method": {"name": "r²SCAN+U (U = 2.5 eV on Fe), from the harmonic vibrations at Γ and the Born charges, with those charges from Berry phases, and with the electronic permittivity in HSE06", "program": "dft", "known_error": "In our tests of r²SCAN on 200 measured infrared and Raman lines of 41 crystals, half of the frequencies were within 1.6% and nine in ten within 7%, soft ones worst, but no intensity was compared with a measurement; none of those tests was on a magnet."}, "notes": ["In our tests HSE06's electronic permittivity was 5% below the measured one in MnO, and 7 to 25% below PBEsol+U's in four oxides.", "By symmetry, the optical modes are 6Ag + 4B1g + 2B2g + 6B3g, seen in Raman spectra alone; 7B1u + 7B2u + 4B3u, seen in infrared spectra alone; and 3Au, seen in neither.", "Only a few kinds of bond are examined in naming a mode's motion, so it may also stretch others.", "The lines are at their harmonic, transverse frequencies. Stability away from Γ wasn't calculated. Intensities are areas, averaged over directions and for a mole of the formula as it's written. A relative one has the largest as 100, and is null where symmetry forbids the line. Brackets give the direction of the field that is absorbed. Only the main shares of the kinetic energy are given.", "The remaining notes are on the crystal's structure and ground state.", "In our tests on oxides, the gap in r²SCAN with a U missed measured ones by 0.5 eV on average, and was about as often too wide as too narrow.", "r²SCAN+U can choose the wrong magnetic order, or give one to a crystal that really has none."], "structure": {"cell": {"a": 2.89, "b": 9.626, "c": 9.823}, "sites": [["Mg", "4c", 0, 0.1142, 0.25], ["Fe", "8f", 0, 0.368, 0.0754], ["O", "4a", 0, 0, 0], ["O", "4c", 0, 0.4627, 0.25], ["O", "8f", 0, 0.2735, 0.6158]], "relaxed_in": "r²SCAN+U (U = 2.5 eV on Fe)", "starting_structure": "a calculated one from the Open Quantum Materials Database"}, "values": {"infrared_active_lines": 18, "strongest_line_cm-1": 289, "its_intensity_km_per_mol": 2345, "total_intensity_km_per_mol": 6698, "highest_polar_longitudinal_frequency_cm-1": 710, "lines": [{"frequency_cm-1": 55, "symmetry": "Au", "relative_intensity": null, "raman_active": false, "kinetic_energy": "Fe 74%, O 26%"}, {"frequency_cm-1": 81, "symmetry": "B1u (∥ c)", "relative_intensity": 10, "raman_active": false, "kinetic_energy": "O 43%, Fe 30%, Mg 27%"}, {"frequency_cm-1": 137, "symmetry": "B1g", "relative_intensity": null, "raman_active": true, "kinetic_energy": "Fe 73%, Mg 17%"}, {"frequency_cm-1": 143, "symmetry": "B2g", "relative_intensity": null, "raman_active": true, "kinetic_energy": "Fe 97%"}, {"frequency_cm-1": 159, "symmetry": "B3u (∥ a)", "relative_intensity": 2, "raman_active": false, "kinetic_energy": "Mg 54%, Fe 26%, O 20%"}, {"frequency_cm-1": 162, "symmetry": "B1g", "relative_intensity": null, "raman_active": true, "kinetic_energy": "Mg 57%, Fe 25%, O 18%"}, {"frequency_cm-1": 173, "symmetry": "B1u (∥ c)", "relative_intensity": 20, "raman_active": false, "kinetic_energy": "Fe 41%, Mg 36%, O 23%", "motion": "stretches Mg–O"}, {"frequency_cm-1": 194, "symmetry": "Ag", "relative_intensity": null, "raman_active": true, "kinetic_energy": "Mg 41%, Fe 35%, O 24%"}, {"frequency_cm-1": 202, "symmetry": "B3g", "relative_intensity": null, "raman_active": true, "kinetic_energy": "Fe 58%, Mg 40%"}, {"frequency_cm-1": 216, "symmetry": "B2u (∥ b)", "relative_intensity": 4, "raman_active": false, "kinetic_energy": "Fe 54%, O 44%"}, {"frequency_cm-1": 242, "symmetry": "B3g", "relative_intensity": null, "raman_active": true, "kinetic_energy": "Mg 51%, Fe 34%, O 15%"}, {"frequency_cm-1": 271, "symmetry": "B2u (∥ b)", "relative_intensity": 15, "raman_active": false, "kinetic_energy": "O 49%, Mg 33%, Fe 18%"}, {"frequency_cm-1": 274, "symmetry": "Au", "relative_intensity": null, "raman_active": false, "kinetic_energy": "O 74%, Fe 26%", "motion": "stretches Fe–O"}, {"frequency_cm-1": 289, "symmetry": "B3u (∥ a)", "relative_intensity": 100, "raman_active": false, "kinetic_energy": "O 72%, Fe 17%", "motion": "stretches Fe–O"}, {"frequency_cm-1": 292, "symmetry": "Ag", "relative_intensity": null, "raman_active": true, "kinetic_energy": "Fe 97%"}, {"frequency_cm-1": 294, "symmetry": "B1u (∥ c)", "relative_intensity": 1, "raman_active": false, "kinetic_energy": "O 52%, Fe 29%, Mg 18%"}, {"frequency_cm-1": 334, "symmetry": "B3g", "relative_intensity": null, "raman_active": true, "kinetic_energy": "Fe 85%, O 15%"}, {"frequency_cm-1": 340, "symmetry": "B1u (∥ c)", "relative_intensity": 9, "raman_active": false, "kinetic_energy": "O 93%", "motion": "stretches Fe–O"}, {"frequency_cm-1": 357, "symmetry": "B3u (∥ a)", "relative_intensity": 0, "raman_active": false, "kinetic_energy": "O 92%", "motion": "stretches Fe–O"}, {"frequency_cm-1": 360, "symmetry": "Au", "relative_intensity": null, "raman_active": false, "kinetic_energy": "O 100%", "motion": "stretches Fe–O"}, {"frequency_cm-1": 362, "symmetry": "B2u (∥ b)", "relative_intensity": 43, "raman_active": false, "kinetic_energy": "Fe 45%, O 41%", "motion": "stretches Fe–O"}, {"frequency_cm-1": 365, "symmetry": "B2g", "relative_intensity": null, "raman_active": true, "kinetic_energy": "O 97%", "motion": "stretches Fe–O"}, {"frequency_cm-1": 379, "symmetry": "Ag", "relative_intensity": null, "raman_active": true, "kinetic_energy": "O 53%, Mg 43%", "motion": "stretches Mg–O"}, {"frequency_cm-1": 380, "symmetry": "B1g", "relative_intensity": null, "raman_active": true, "kinetic_energy": "O 73%, Mg 26%", "motion": "stretches Mg–O"}, {"frequency_cm-1": 383, "symmetry": "B1g", "relative_intensity": null, "raman_active": true, "kinetic_energy": "O 98%", "motion": "stretches Fe–O"}, {"frequency_cm-1": 384, "symmetry": "B2u (∥ b)", "relative_intensity": 27, "raman_active": false, "kinetic_energy": "O 59%, Mg 39%", "motion": "stretches Mg–O"}, {"frequency_cm-1": 391, "symmetry": "B3u (∥ a)", "relative_intensity": 2, "raman_active": false, "kinetic_energy": "O 84%, Mg 16%", "motion": "stretches Mg–O"}, {"frequency_cm-1": 406, "symmetry": "B1u (∥ c)", "relative_intensity": 33, "raman_active": false, "kinetic_energy": "O 62%, Fe 34%", "motion": "stretches Fe–O"}, {"frequency_cm-1": 416, "symmetry": "B3g", "relative_intensity": null, "raman_active": true, "kinetic_energy": "O 87%", "motion": "stretches Fe–O"}, {"frequency_cm-1": 431, "symmetry": "Ag", "relative_intensity": null, "raman_active": true, "kinetic_energy": "Fe 56%, O 31%"}, {"frequency_cm-1": 472, "symmetry": "B2u (∥ b)", "relative_intensity": 0, "raman_active": false, "kinetic_energy": "O 99%"}, {"frequency_cm-1": 489, "symmetry": "B3g", "relative_intensity": null, "raman_active": true, "kinetic_energy": "O 95%", "motion": "stretches Fe–O and Mg–O"}, {"frequency_cm-1": 514, "symmetry": "Ag", "relative_intensity": null, "raman_active": true, "kinetic_energy": "O 94%"}, {"frequency_cm-1": 527, "symmetry": "B1u (∥ c)", "relative_intensity": 11, "raman_active": false, "kinetic_energy": "O 96%", "motion": "stretches Fe–O"}, {"frequency_cm-1": 580, "symmetry": "Ag", "relative_intensity": null, "raman_active": true, "kinetic_energy": "O 96%"}, {"frequency_cm-1": 585, "symmetry": "B2u (∥ b)", "relative_intensity": 0, "raman_active": false, "kinetic_energy": "O 82%, Fe 18%", "motion": "stretches Fe–O and Mg–O"}, {"frequency_cm-1": 599, "symmetry": "B2u (∥ b)", "relative_intensity": 0, "raman_active": false, "kinetic_energy": "O 94%", "motion": "stretches Fe–O"}, {"frequency_cm-1": 627, "symmetry": "B1u (∥ c)", "relative_intensity": 6, "raman_active": false, "kinetic_energy": "O 99%", "motion": "stretches Fe–O"}, {"frequency_cm-1": 678, "symmetry": "B3g", "relative_intensity": null, "raman_active": true, "kinetic_energy": "O 86%", "motion": "stretches Fe–O"}]}, "ground_state": {"method": "r²SCAN+U", "program": "dft", "energy_above_hull_meV_per_atom": 100, "magnetic_order": "antiferromagnetic"}, "notes_on_the_results": {"notes": ["The Born charges, as means over directions and each element's atoms, are 2.39 for Mg, 3.65 for Fe and −2.42 for O. A line's dipole needn't follow from the mean Born charges, since their principal values run from −3.54 to −1.48 for O.", "The remaining notes are on the crystal's structure and ground state.", "The crystal lies 100 meV per atom above another structure of this formula, one from the Materials Project in space group P4_122."]}, "run_times": {"this_property": ["r²SCAN+U finite-difference Γ-point phonons with their ground state (28 atoms, 81 k-points, spin-polarised): 20 min on 16 vCPUs (AMD EPYC).", "r²SCAN+U single point with Berry-phase polarisation, 17 runs (28 atoms, 90 k-points, spin-polarised): 79 s to 3.9 min each on 16 vCPUs (AMD EPYC), summing to 49 min.", "HSE06 single point (28 atoms, 20 k-points, spin-polarised): 41 s on 16 vCPUs (AMD EPYC).", "HSE06 DFPT permittivity and Born charges with their ground state (28 atoms, 20 k-points, spin-polarised): 28 min on 32 vCPUs (AMD EPYC).", "Together these used 33 vCPU-hours."]}}